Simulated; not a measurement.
{"formula": "CaTiTeO6", "space_group": "P312", "property": "point defect", "of": {"defect": "N on O's site"}, "method": {"name": "r²SCAN supercell at one k-point, searched from several starting structures in PBEsol, corrected for its size, and set against HSE06's band edges", "program": "VASP 6.6.1, with our DFT code for the band edges and the permittivity, and pydefect 0.10.1 for the correction", "known_error": "Twenty-four acceptors' levels were 0.26 eV from measured ones on average, and mostly too deep; formation energies were 0.5 eV off for Schottky and Frenkel pairs, nearly all in halides, and a like calculation of neutral oxygen vacancies was 0.8 eV off."}, "notes": ["Charges from +1 to −1 were calculated, in a supercell of 72 atoms whose images lie 10.0 Å apart. There, at one mean-value k-point, away from Γ, VASP relaxed eleven defect structures with PBEsol, and then, with r²SCAN, the best at each charge that the defect held. A relaxation stops, often at its first step in the second functional, once it is predicted to gain under 4 meV more in the first or 8 meV in the second, and that gain is counted. One that runs out of steps may have up to 50 meV left. The size correction (after Kumagai and Oba) uses a static permittivity of 9.3 to 15.8 by axis.", "N₂ and O₂ are taken as no richer than at 1000 K and 1 bar, and all else is at 0 K.", "Each charge's spin was chosen at a k-point that splits degenerate levels, and in PBEsol unless another came close there, so a higher one may be the true one. Only the nearest neighbours are listed, so longer bonds may be left out. In such a compound of Ti, HSE06's gap may be too wide as well as too narrow, and the levels' depths err with it. The edges' error also passes into the formation energies of charged states, and of those with a shallow or localised carrier.", "The remaining notes are on the crystal's structure and ground state.", "In a wide-gap oxide of Ti, V, Nb, Ta, Mo or W, the gap in r²SCAN is typically 0 to 15% below the measured edge of absorption, by our tests."], "structure": {"cell": {"a": 5.16, "c": 5.007}, "sites": [["Ca", "1a", 0, 0, 0], ["Ti", "1d", "1/3", "2/3", 0.5], ["Te", "1f", "2/3", "1/3", 0.5], ["O", "6l", 0.3758, 0.0061, 0.7131]], "relaxed_in": "r²SCAN", "starting_structure": "a calculated one, made by putting other elements into a structure from the Materials Project or the Crystallography Open Database and relaxing it with the learned potential PET-OMat"}, "values": {"host_band_gap_eV": 4.29, "stable_charges": [1, 0, -1], "transition_levels": [{"charges": "+1/0", "above_valence_band_eV": 1.35, "below_conduction_band_eV": 2.94}, {"charges": "0/-1", "above_valence_band_eV": 2.56, "below_conduction_band_eV": 1.74}], "formation_energy_with_fermi_level_at_valence_band_top_eV": {"+1": 3.2, "0": 4.56, "-1": 7.11}, "formation_energy_with_fermi_level_in_mid_gap_eV": 4.56, "growth_for_these_energies": {"favours_the_defect": "most", "chemical_potentials_from_elements_at_0_K_eV": {"N": -1.03, "O": -1.32}, "in_equilibrium_with": ["N₂ gas at 1000 K and 1 bar", "solid TiO₂ from the Materials Project", "solid Ca₄Te₅O₁₄ from the Materials Project", "solid CaTi₂O₅ (structure by analogy)"]}, "unpaired_electrons": {"+1": 2, "0": 1, "-1": 0}, "capture_of_a_carrier": {"charge_before": -1, "captures": "hole", "zero_phonon_line_eV": 2.56, "relaxation_energy_eV": 1.17, "mean_phonon_energy_meV": 63, "huang_rhys_factor": 18.6, "classical_barrier_to_nonradiative_capture_eV": 0.41, "emission_peak_if_radiative_eV": 1.38, "emission_width_at_300_K_eV": 0.7}}, "ground_state": {"method": "r²SCAN", "program": "our DFT code", "energy_above_hull_meV_per_atom": 0, "magnetic_order": "none"}, "notes_on_the_results": {"notes": ["Aligned by the mean electrostatic potential, HSE06's valence-band top lies 0.78 eV below r²SCAN's, and its conduction-band bottom 0.46 eV above r²SCAN's, whose gap is 3.06 eV with the supercell's settings. These values leave out spin–orbit coupling, which hardly changes the ground state's gap. Unless it is said below, a deep level stays put while those edges move, so its depth changes by that edge's shift.", "At a charge of −1, it has 1 Ti at 1.87 Å, 1 Te at 1.92 Å and 1 Ca at 2.37 Å, where O had 1 Te at 1.93 Å, 1 Ti at 1.97 Å and 1 Ca at 2.40 Å. At a charge of 0, with one unpaired electron and 78% of the atoms' spin on one N, it has 1 Te at 2.00 Å, 1 Ti at 2.08 Å and 1 Ca at 2.45 Å, where O had 1 Te at 1.93 Å, 1 Ti at 1.97 Å and 1 Ca at 2.40 Å. At a charge of +1, with two unpaired electrons and 76% of the atoms' spin on one N, it has 1 Te at 2.05 Å, 1 Ti at 2.25 Å, 1 O at 2.42 Å and 1 Ca at 2.61 Å, where O had 1 Te at 1.93 Å, 1 Ti at 1.97 Å, 1 Ca at 2.40 Å and 1 O at 2.51 Å.", "At a charge of −1 the defect can capture a hole from the valence-band top, which frees 2.56 eV. The atoms then move, by 2.5 amu^½ Å in mass-weighted distance, and give 1.17 eV to phonons, so the emission peaks at 1.38 eV. Of that relaxation, 0.37 eV is the correction for the cell's size, mostly for the ions' polarisation beyond it. The motion and its forces are only those within the cell. By the forces that set off that motion, the phonons' mean energy is 63 meV, and so the Huang–Rhys factor is 19. That makes the band 0.64 eV wide at half its height in the cold, and 0.70 eV at 300 K. The two states' parabolas cross 0.41 eV up, which is the classical barrier to capture without light. Any error in HSE06's gap passes into these energies. Stiff modes rule the phonons' mean energy, so the Huang–Rhys factor is a lower bound. The hole is taken from its band's edge, though by this method it first traps itself in this crystal, by 0.71 eV, which would lower the zero-phonon line by as much. In our tests in GaN, this method's emission peaks were 0.15 to 0.9 eV too low."]}, "run_times": {"this_property": ["Our DFT code, r²SCAN single point (9 atoms, 96 k-points): 6 s on 4 vCPUs (AMD EPYC).", "Our DFT code, HSE06 single point with band energies (9 atoms, 4×4×4 k-mesh, bands at 2 k-points): 20 s on 16 vCPUs (AMD EPYC).", "Our DFT code, r²SCAN single point with band energies (9 atoms, 6×6×6 k-mesh, bands at 4 k-points): 8 s on 4 vCPUs (AMD EPYC).", "Our DFT code, r²SCAN DFPT Γ-point phonons, permittivity and Born charges with their ground state (9 atoms, 96 k-points, further k-points of its own for the field's response): 18 s on 16 vCPUs (AMD EPYC).", "pydefect, finite-size charge corrections, 11 runs: 2 to 3 s each on 4 vCPUs (Intel Xeon), summing to 24 s.", "Its runs, timed or not, include those on the perfect crystal, and any on an element, but not those behind its hull of competing phases."]}}